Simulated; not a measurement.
{"formula": "Sr3Al2ZrO9", "space_group": "P-3m1", "property": "magnetic moments under pressure", "method": {"name": "r²SCAN, from cells of slightly less and more volume with the shape and atoms relaxed, at 0 K", "program": "dft", "known_error": "In our tests of r²SCAN on three strongly magnetic metals, the net moment's fall with pressure was within 12% of the measured one in two of them, but three times too small in YFe₂, and in 29 crystals whose d ln m/d ln V was 1 or more, another meta-GGA found no magnetic order in half, and typically differed by a factor of two in the rest."}, "notes": ["The remaining notes are on the crystal's structure and ground state.", "r²SCAN can give a metal moments that are too large, or that the real one lacks, and can choose the wrong order."], "caution": "The crystal's structure or ground state is in some doubt; see the notes after the results.", "structure": {"cell": {"a": 5.533, "c": 6.79}, "sites": [["Sr", "1a", 0, 0, 0], ["Sr", "2d", "1/3", "2/3", 0.3237], ["Al", "2d", "1/3", "2/3", 0.8386], ["Zr", "1b", 0, 0, 0.5], ["O", "3e", 0.5, 0, 0], ["O", "6i", 0.1739, 0.8261, 0.6796]], "relaxed_in": "r²SCAN", "starting_structure": "a calculated one from the Alexandria database"}, "values": {"log_moment_slope_with_log_volume": 0.27, "hydrostatic_bulk_modulus_GPa": 161}, "ground_state": {"method": "r²SCAN", "program": "dft", "energy_above_hull_meV_per_atom": 87, "magnetic_order": "ferromagnetic"}, "notes_on_the_results": {"notes": ["With 2% less and more volume (steps of 0.02 in ln V), and the shape and atoms relaxed, in the same magnetic order, the pressure changes by +3.36 and −3.09 GPa, which is a bulk modulus of 161 GPa. Each 1% of volume changes a by 0.33% and c by 0.35%.", "The integral of the spin density's size, which is 0.16 μB per atom, changes by −0.58% when squeezed and by +0.50% when stretched, so d ln m/d ln V is 0.27. The net moment changes by −0.004 and +0.003 μB per formula unit.", "The remaining notes are on the crystal's structure and ground state.", "The ground state's Fermi level lies about 0.6 eV below a gap of about 4.7 eV, with 2 holes between them for every 15 atoms. The crystal's carriers and moments are those of holes in its anions' p bands. A functional without exact exchange spreads such holes too far, and so can a hybrid on the same symmetric structure. A real crystal would probably trap them, on single anions or in bonds between two, and not be a magnetic metal."]}, "run_times": {"this_property": ["r²SCAN relaxation in a fixed cell, 5 runs (15 atoms, 486 k-points, spin-polarised): from 21 s to 39 s (both of those: 4 steps) on 16 vCPUs, summing to 2.6 min."]}}